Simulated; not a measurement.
{"formula": "Rb3Sc2NpTe6", "space_group": "C2/m", "property": "magnetic ground state among collinear orders", "method": {"name": "r²SCAN+rVV10", "program": "dft", "known_error": "On compounds of Ce, Yb and the actinides in our tests, it told rightly whether a magnet has a net moment or is an antiferromagnet in 29 of 41, and gave moments to 30 of 43 that have no magnetic order."}, "notes": ["The moments are spins alone, and a site's is that within a sphere whose radius is about 0.4 of its atom's shortest bond.", "The values with spin–orbit coupling rest on a further run, with no atom moved and the spins started along c. All the others leave it out. A small change in an actinide's spin doesn't show that the coupling matters little.", "A partly filled 5f shell has several states in r²SCAN, and a calculation can end in one that is up to 0.1 eV per atom above the lowest, with another gap and another ranking of the magnetic orders.", "The moments on neptunium are the spins alone, without the orbital moment, which opposes the spin and is usually as large or larger. The real moments on neptunium, and their order, may be quite different, or they may vanish.", "The fillings of the 5f orbitals in these states weren't compared, so some of the difference between them may not be a coupling of the spins.", "With moments on an open 5f shell, the gap in r²SCAN+rVV10 was typically one to two thirds of HSE06's in our tests, both without spin–orbit coupling, which may narrow them.", "With spin–orbit coupling a gap in r²SCAN+rVV10 is usually too narrow, so it needn't be nearer the real one than the gap without."], "caution": "Some of these results are doubtful; see the notes after them.", "structure": {"cell": {"a": 7.629, "b": 13.232, "c": 8.789, "beta": 106.93}, "sites": [["Rb", "2a", 0, 0, 0], ["Rb", "4g", 0, 0.3392, 0], ["Sc", "4h", 0, 0.1675, 0.5], ["Np", "2d", 0, 0.5, 0.5], ["Te", "4i", 0.2139, 0, 0.6944], ["Te", "8j", 0.241, 0.3245, 0.6969]], "relaxed_in": "r²SCAN+rVV10", "starting_structure": "a calculated one from the Alexandria database"}, "values": {"magnetic_order": "antiferromagnetic", "kind_of_order_is_decided_in_this_method": true, "net_moment_μB_per_formula_unit": 0.0, "site_moments_μB": {"Np": [3.83, -3.83]}, "with_spin_orbit": {"sizes_of_spin_moments_μB": {"Np": 3.68}}, "without_it_on_the_same_k_points": {"sizes_of_spin_moments_μB": {"Np": 3.83}}, "list_of_orders": [{"order": "spins opposed in none of the Np–Np pairs at 7.62 Å, all at 7.65 Å and all at 8.78 Å", "energy_meV_per_magnetic_atom": -197}, {"order": "the ground state's order (spins opposed in all of the Np–Np pairs at 7.62 Å, half at 7.65 Å and none at 8.78 Å)", "energy_meV_per_magnetic_atom": -196}, {"order": "spins opposed in all of the Np–Np pairs at 7.62 Å, half at 7.65 Å and all at 8.78 Å", "energy_meV_per_magnetic_atom": -196}, {"order": "spins opposed in none of the Np–Np pairs at 7.62 Å, none at 7.65 Å and all at 8.78 Å", "energy_meV_per_magnetic_atom": -0.1}, {"order": "parallel spins", "energy_meV_per_magnetic_atom": 0}]}, "ground_state": {"method": "r²SCAN+rVV10", "program": "dft", "energy_above_hull_meV_per_atom": 11}, "notes_on_the_results": {"notes": ["By their coarse meshes of k-points, the list's energies can be several meV off.", "Spins are opposed in 2/3 of the Np–Np pairs at 7.63 Å and in none at 8.79 Å. The spins form alternating (110) layers, 6.4 Å apart. With its spins parallel, the net moment is 4.00 μB per formula unit, which counts the spin outside the spheres too.", "This is the lowest state found from six collinear starts. The list's distances and energies, per Np, are from rougher runs with fewer k-points, on the structure relaxed from parallel spins. With the two compared states relaxed and with the full k-points, this state lies 197 meV per Np below parallel spins. The order that is lowest in the list has no final run to set against this one, so the pattern of the opposed spins is in doubt. The list leaves out further states, from +1.5 up.", "In its magnetic order, a distortion strains the crystal by up to 0.2%, which is averaged out in the structure that is given.", "The ground state's band edges weren't searched for again with spin–orbit coupling, so its gap with that may be too wide."]}}